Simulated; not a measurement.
{"formula": "Ru5InSi4", "space_group": "P4/mmm", "property": "relaxed structure and formation energy", "method": {"name": "r²SCAN", "program": "dft", "known_error": "On alloys and other crystals with few anions or none in our tests, it missed measured formation enthalpies by 0.05 eV per atom and volumes by 1.5% on average. Its competing phases and elements may have used any of our builds. Put on one zero, their energies agreed within 0.13 meV per atom in nine of ten, but about one magnetic run in fifty ended in another state."}, "notes": ["A learned potential took the relaxation's first steps, and DFT finished it. No distortion of lower symmetry was looked for, except any that an order of spins or orbitals brings, so the crystal may be unstable against one.", "The hull is built from a list of measured and predicted phases of these elements, in the same method. Most of those were relaxed by a learned potential and then loosely by DFT, which in a few left the potential's cell as it was.", "In our tests the cohesive energies of 22 transition metals missed by 0.4 eV per atom on average, and a compound carries its elements' errors in proportion.", "The states at the Fermi level are averaged over about 0.1 eV.", "A label such as Ru1 counts that element's sites, in the structure's order.", "Our list of phases has no other structure of this formula, so none was compared."], "values": {"formation_energy_eV_per_atom": -0.555, "energy_above_hull_meV_per_atom": 5, "cohesive_energy_eV_per_atom": 5.81, "band_gap_eV": 0.0, "states_at_fermi_level_per_eV_per_atom": 0.2, "unenhanced_sommerfeld_coefficient_mJ_per_K2_per_mol_of_atoms": 0.48, "density_g_per_cm3": 9.22, "volume_Å3_per_atom": 13.19, "magnetic_order": "none", "dimensions_of_bonding": 3, "is_polar": false, "nearest_neighbours_Å": {"Ru–Si": 2.44, "Ru–In": 2.86}, "neighbours": {"Ru1": "8 Si at 2.54 Å and 6 Ru (2 at 2.87 and 4 at 2.93 Å)", "Ru2": "8 Si (4 at 2.50 and 4 at 2.59 Å) and 6 Ru (1 at 2.85, 1 at 2.87 and 4 at 2.93 Å)", "Ru3": "4 Si at 2.44 Å, 5 Ru (1 at 2.85 and 4 at 2.93 Å) and 4 In at 2.86 Å", "In": "8 Ru at 2.86 Å and 4 In at 2.93 Å", "Si1": "8 Ru (4 at 2.50 and 4 at 2.54 Å) and 6 Si (4 at 2.93, 1 at 2.94 and 1 at 2.96 Å)", "Si2": "8 Ru (4 at 2.44 and 4 at 2.59 Å) and 5 Si (4 at 2.93 and 1 at 2.96 Å)"}, "shortest_distances_of_other_pairs_Å": {"In–Si": 3.26}, "lowest_mixture_of_other_formulas": [{"formula": "RuSi", "space_group": "P2_13", "share_of_atoms": 0.8, "formation_energy_eV_per_atom": -0.66, "structure_is_from": "the Materials Project"}, {"formula": "RuIn3", "space_group": "P4_2/mnm", "share_of_atoms": 0.133, "formation_energy_eV_per_atom": -0.243, "structure_is_from": "the Materials Project"}, {"formula": "Ru", "share_of_atoms": 0.067}], "energy_above_that_mixture_meV_per_atom": 5}, "structure": {"cell": {"a": 2.927, "c": 15.39}, "sites": [["Ru", "1a", 0, 0, 0], ["Ru", "2g", 0, 0, 0.1867], ["Ru", "2g", 0, 0, 0.3716], ["In", "1d", 0.5, 0.5, 0.5], ["Si", "2h", 0.5, 0.5, 0.0956], ["Si", "2h", 0.5, 0.5, 0.2881]], "relaxed_in": "r²SCAN", "before_relaxation": {"source": "a calculated one from the Alexandria database", "space_group": "P4/mmm", "cell": {"a": 2.955, "c": 15.477}, "sites": [["Ru", "1a", 0, 0, 0], ["Ru", "2g", 0, 0, 0.1872], ["Ru", "2g", 0, 0, 0.3725], ["In", "1d", 0.5, 0.5, 0.5], ["Si", "2h", 0.5, 0.5, 0.0958], ["Si", "2h", 0.5, 0.5, 0.2884]]}}, "notes_on_the_results": {"notes": ["The formation energy is relative to hcp Ru, tetragonal In and diamond Si.", "No lower state came from starting with parallel spins."]}, "run_times": {"relaxation_and_ground_state": ["The learned potential PET-MAD, first guess at the structure, which DFT may not use (10 atoms): 11 s on 4 vCPUs (Intel Xeon).", "r²SCAN single point, 5 runs (10 atoms): from 7 s (64 k-points, spin-polarised) to 17 s (288 k-points, spin-polarised, light settings) on 4 vCPUs (AMD EPYC), summing to 59 s.", "r²SCAN relaxation (10 atoms, 324 k-points, 6 steps): 10 s on 16 vCPUs (AMD EPYC).", "r²SCAN single point with band energies (10 atoms, 507 k-points, bands at 169 k-points): 8 s on 16 vCPUs (AMD EPYC).", "Together these used 9.5 vCPU-minutes."]}}